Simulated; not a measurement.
{"formula": "Sm2Ti2O5S2", "space_group": "I4/mmm", "property": "relaxed structure and ground state", "method": {"name": "r²SCAN", "program": "our DFT code", "in_general": "The crystal is relaxed with density functional theory in our DFT code, a plane-wave PAW code, using r²SCAN, a meta-GGA functional, with spin. DFT starts from a learned potential's guess (PET-MAD or PET-OMat) where that lies near the starting structure, and from the starting structure too where the guess goes far. A few collinear magnetic orders are tried wherever a moment survives, and the relaxation keeps the starting symmetry unless such an order lowers it. All this is at 0 K, for perfectly ordered crystals, without zero-point energy, spin–orbit coupling, a Hubbard U or long-range dispersion forces.", "caveats": ["Sm's empty 4f level may really lie below the conduction band, and narrow the gap.", "Holding 4f in the core leaves false steps in formation energy. Beyond La's own error against measurement, our sesquioxides in plain r²SCAN are bound too weakly by 0.4 eV for each Pr, 0.25 for Nd and 0.1 for Sm, and too strongly by up to 0.1 for Tb to Er and 0.2 for Tm.", "The steps are smaller in alloys. The energy above competing phases mostly cancels these steps. A frozen 4f shell overstates the lanthanides' contraction. In our r²SCAN tests against measured cells, insulators' volumes were typically 2% too large with Pr or Nd and 1 to 2% too small with Dy to Tm, against 0.5% too large with Y, La or Lu.", "Our PAW files hold the 4f electrons of Sm in the core, as those of a trivalent ion, so its 4f moments and levels are left out unless a method treats that shell by name."]}, "notes": ["Sm is calculated as trivalent, with its 4f electrons held in the core, so their moment and levels are left out. Its PAW file is pslibrary's, regenerated by Quantum ESPRESSO 7.5's atomic code with an added f projector that was set by agreement with VASP.", "Holding 4f in the core leaves false steps in formation energy. Beyond La's own error against measurement, our sesquioxides in plain r²SCAN are bound too weakly by 0.4 eV for each Pr, 0.25 for Nd and 0.1 for Sm, and too strongly by up to 0.1 for Tb to Er and 0.2 for Tm. Gd's and Lu's, with 4f in the valence, are 0.15 and 0.2 too weak on that scale. The steps are smaller in alloys. The energy above competing phases mostly cancels these steps. A frozen 4f shell overstates the lanthanides' contraction. In our r²SCAN tests against measured cells, insulators' volumes were typically 2% too large with Pr or Nd and 1 to 2% too small with Dy to Tm, against 0.5% too large with Y, La or Lu. Sm's empty 4f level may really lie below the conduction band, and narrow the gap."], "values": {"volume_Å3_per_atom": 15.31, "density_g_per_cm3": 5.33, "band_gap_eV": 1.15, "least_direct_gap_eV": 1.15, "magnetic_order_without_4f_moments": "none"}, "structure": {"cell": {"a": 3.816, "c": 23.136}, "sites": [["Sm", "4e", 0, 0, 0.3344], ["Ti", "4e", 0, 0, 0.0776], ["O", "2a", 0, 0, 0], ["O", "8g", 0, 0.5, 0.0972], ["S", "4e", 0, 0, 0.2038]], "relaxed_in": "r²SCAN", "starting_structure": "a measured one from the Crystallography Open Database", "before_relaxation": {"space_group": "I4/mmm", "cell": {"a": 3.819, "c": 22.964}, "sites": [["Sm", "4e", 0, 0, 0.3338], ["Ti", "4e", 0, 0, 0.0781], ["O", "2a", 0, 0, 0], ["O", "8g", 0, 0.5, 0.0975], ["S", "4e", 0, 0, 0.2037]]}}, "measured": ["Measured at an unlisted temperature: a = 3.819 Å and c = 22.964 Å (C. R. Acad. Sci. Paris, T. 1, Serie II 2, 93, 1999; COD 1009075). The relaxed volume is 0.6% larger. In the measured cell, the relaxed fractional coordinates put every atom within 0.02 Å of its measured place."], "notes_on_the_results": {"notes": ["Relaxed Sm₂Ti₂O₅S₂: space group I4/mmm, 11 atoms in the primitive cell, 15.31 Å³ per atom, 5.33 g/cm³", "Neighbours: Sm has 4 O at 2.48 Å and 5 S (4 at 2.84 and 1 at 3.02 Å). Ti has 5 O (1 at 1.80 and 4 at 1.96 Å) and 1 S at 2.92 Å [TiO₅S octahedron, uneven bonds, angles 77 to 103°]. O1 has 2 Ti at 1.80 Å (180° apart). O2 has 2 Ti at 1.96 Å (153° apart) and 2 Sm at 2.48 Å. S has 5 Sm (4 at 2.84 and 1 at 3.02 Å) and 1 Ti at 2.92 Å. The shortest Sm–Ti distance is 3.38 Å, Ti–Ti 3.59 Å and Sm–Sm 3.82 Å.", "Formation energy: −3.193 eV per atom, from rhombohedral Sm (space group R-3m), ω-Ti (space group P6/mmm, lower in r²SCAN than its usual form), O₂ molecules and orthorhombic S₈ (space group Fddd).", "Magnetism: no moments survive from a start with parallel spins. Sm's 4f moment is left out, since its 4f electrons are held in the core.", "Band gap (r²SCAN): 1.15 eV, direct, at Γ."]}, "run_times": {"this_calculation": ["Our DFT code, r²SCAN single point, 2 runs (11 atoms): 15 s (49 k-points, spin-polarised) and 15 s (256 k-points) on 4 vCPUs (Intel Xeon).", "Our DFT code, r²SCAN relaxation (11 atoms, 49 k-points, 6 steps): 27 s on 4 vCPUs (Intel Xeon).", "Our DFT code, r²SCAN single point with band energies, 5 runs (11 atoms, 49 k-points): from 6 s (bands at 15 k-points) to 11 s (bands at 56 k-points) on 4 vCPUs (Intel Xeon), summing to 39 s.", "Together these used 6.4 vCPU-minutes."]}}